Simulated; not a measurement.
{"formula": "Cs6Fe2O5", "space_group": "Cm", "property": "band gap and magnetic moments under pressure", "method": {"name": "r²SCAN+U+rVV10 (U = 2.5 eV on Fe), from cells of slightly less and more volume with the shape and atoms relaxed, at 0 K", "program": "dft", "known_error": "In our tests of r²SCAN on nine mostly stiff crystals without moments, the gap's dE/d ln V was on average 1.0 eV from the measured one and its dE/dP 7 meV per GPa, though a soft crystal's error per GPa can be many times that, and those tests say nothing of a magnet's slopes."}, "notes": ["The remaining notes are on the crystal's structure and ground state.", "In our tests on oxides, the gap in r²SCAN with a U missed measured ones by 0.5 eV on average, and was about as often too wide as too narrow.", "r²SCAN+U+rVV10 can choose the wrong magnetic order, or give one to a crystal that really has none."], "caution": "The crystal's structure or ground state is in some doubt; see the notes after the results.", "structure": {"cell": {"a": 7.396, "b": 12.218, "c": 7.252, "beta": 95.34}, "sites": [["Cs", "2a", 0, 0, 0], ["Cs", "2a", 0.2986, 0, 0.6287], ["Cs", "4b", 0.1455, 0.2553, 0.3178], ["Cs", "4b", 0.1452, 0.2885, 0.8156], ["Fe", "2a", 0.445, 0, 0.143], ["Fe", "2a", 0.8347, 0, 0.5083], ["O", "2a", 0.6077, 0, 0.362], ["O", "4b", 0.3504, 0.1307, 0.0418], ["O", "4b", 0.4441, 0.3687, 0.5887]], "relaxed_in": "r²SCAN+U+rVV10 (U = 2.5 eV on Fe)", "starting_structure": "a calculated one from the Materials Project"}, "values": {"gap_slope_with_pressure_meV_per_GPa": 126, "gap_slope_with_log_volume_eV": -4.02, "least_direct_gap_slope_with_log_volume_eV": -3.98, "log_moment_slope_with_log_volume": 0.12, "hydrostatic_bulk_modulus_GPa": 32.0}, "ground_state": {"method": "r²SCAN+U+rVV10", "program": "dft", "energy_above_hull_meV_per_atom": 0, "band_gap_eV": 2.43, "magnetic_order": "antiferromagnetic"}, "notes_on_the_results": {"notes": ["With 2% less and more volume (steps of 0.02 in ln V), and the shape and atoms relaxed, in the same magnetic order, the pressure changes by +0.68 and −0.60 GPa, which is a bulk modulus of 32.0 GPa. Each 1% of volume changes a by 0.38%, b by 0.26% and c by 0.41%, and the angles too.", "The r²SCAN+U+rVV10 gap changes by +81 meV when squeezed and by −80 meV when stretched, so dE/d ln V is −4.02 eV and dE/dP is 125.6 meV per GPa.", "The least direct gap changes by +80 meV when squeezed and by −79 meV when stretched, so its dE/d ln V is −3.98 eV and its dE/dP is 124.4 meV per GPa.", "The integral of the spin density's size, which is 0.63 μB per atom, changes by −0.25% when squeezed and by +0.24% when stretched, so d ln m/d ln V is 0.12.", "The remaining notes are on the crystal's structure and ground state.", "The lowest calculated mixture of competing phases rests on the fitted energy of Fe, with which that metal's compounds are usually off by 0.1 eV for each of its atoms, and seldom by over 0.3. Alloys and other metal-rich compounds of Fe are left out in r²SCAN+U+rVV10, and one of them might lower the mixture."]}, "run_times": {"this_property": ["r²SCAN+U+rVV10 relaxation in a fixed cell, 9 runs (26 atoms, 60 k-points, spin-polarised): from 48 s (3 steps) to 2.5 min (4 steps) on 16 vCPUs, summing to 15 min.", "r²SCAN+U+rVV10 single point with band energies, 3 runs (26 atoms, 60 k-points, bands at 41 k-points, spin-polarised): 87 s to 1.9 min each on 16 vCPUs, summing to 5.0 min.", "Together these used 5.4 vCPU-hours."]}}